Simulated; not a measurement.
{"formula": "HfZrGe2O8", "space_group": "I-4m2", "property": "electronic permittivity and Born charges", "method": {"name": "HSE06 perturbation theory, with the ions held, on the structure from r²SCAN", "program": "dft", "known_error": "In our tests of HSE06 on 19 crystals without moments, the electronic permittivity was typically 2% from the measured one, and at worst 35% too low."}, "notes": ["The indices and the reflectance, at normal incidence, hold well below the gap and above the vibrations, and the polarisability is by Clausius and Mossotti's relation. A single permittivity is a mean over directions, and the single index and the reflectance follow from the mean electronic permittivity. The principal indices are listed lowest first, and the birefringence is their spread.", "Tensors have x along a and y in the plane of a and b, and a Born tensor is that of the atom at its site's listed position, with a row for each direction of the field. An element's sites are numbered in the structure's order.", "The structure's stability wasn't tested in HSE06.", "The values leave out spin–orbit coupling.", "The remaining notes are on the crystal's structure and ground state.", "The gap in r²SCAN is typically 20 to 30% too narrow, by our tests."], "values": {"electronic_permittivity": 3.86, "refractive_index": 1.96, "principal_refractive_indices": [1.931, 1.931, 2.028], "birefringence": 0.097, "reflectance_below_the_gap": 0.106, "electronic_polarisability_Å3_per_formula_unit": 16.3, "electronic_permittivity_tensor": [[3.73, 0, 0], [0, 3.73, 0], [0, 0, 4.11]], "born_charges_e": [{"site": "Hf", "mean": 5.24, "tensor": [[5.48, 0, 0], [0, 5.48, 0], [0, 0, 4.76]]}, {"site": "Zr", "mean": 5.3, "tensor": [[5.54, 0, 0], [0, 5.54, 0], [0, 0, 4.81]]}, {"site": "Ge1", "mean": 3.6, "tensor": [[3.29, 0, 0], [0, 3.29, 0], [0, 0, 4.23]]}, {"site": "Ge2", "mean": 3.55, "tensor": [[3.2, 0, 0], [0, 3.2, 0], [0, 0, 4.24]]}, {"site": "O1", "mean": -2.23, "tensor": [[-3.25, 0, -0.37], [0, -1.19, 0], [-0.21, 0, -2.24]]}, {"site": "O2", "mean": -2.2, "tensor": [[-3.14, 0, -0.33], [0, -1.18, 0], [-0.2, 0, -2.27]]}]}, "structure": {"cell": {"a": 6.692, "c": 6.266}, "sites": [["Hf", "2a", 0, 0, 0], ["Zr", "2c", 0, 0.5, 0.25], ["Ge", "2b", 0, 0, 0.5], ["Ge", "2d", 0, 0.5, 0.75], ["O", "8i", 0.1867, 0, 0.6937], ["O", "8i", 0.3117, 0, 0.0579]], "relaxed_in": "r²SCAN", "starting_structure": "a calculated one from the Alexandria database"}, "ground_state": {"method": "r²SCAN", "program": "dft", "energy_above_hull_meV_per_atom": 21, "magnetic_order": "none"}, "run_times": {"this_property": ["HSE06 single point (12 atoms, 3×3×3 k-mesh): 11 s on 16 vCPUs (AMD EPYC).", "HSE06 DFPT permittivity and Born charges with their ground state (12 atoms, 3×3×3 k-mesh, further k-points of its own for the field's response): 37 s on 16 vCPUs (AMD EPYC).", "Together these used 13 vCPU-minutes."]}}